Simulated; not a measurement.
{"formula": "Ba4LaRu3O12", "space_group": "Cm", "property": "band gap", "method": {"name": "HSE06, without phonons or spin–orbit coupling", "program": "dft", "known_error": "In our one test on a magnet of a 4d or 5d metal HSE06's gap was about 2 eV wider than the measured one, and in 44 magnetic insulators of 3d metals it missed by 0.7 eV on average."}, "notes": ["Whether the gap is direct is judged in the zone of the magnetic cell, which is twice as large as the crystal's primitive cell and folds its bands.", "The remaining notes are on the crystal's structure and ground state.", "The crystal's structure is within 0.1 Å of space group C2/m.", "r²SCAN can choose the wrong magnetic order, or give one to a crystal that really has none."], "caution": "Some of these results are doubtful; see the notes after them.", "structure": {"cell": {"a": 10.336, "b": 5.917, "c": 10.476, "beta": 107.95}, "sites": [["Ba", "2a", 0, 0, 0], ["Ba", "2a", 0.1516, 0, 0.4366], ["Ba", "2a", 0.4089, 0, 0.2294], ["Ba", "2a", 0.5641, 0, 0.6689], ["La", "2a", 0.2819, 0, 0.8345], ["Ru", "2a", 0.6879, 0, 0.0814], ["Ru", "2a", 0.7809, 0, 0.333], ["Ru", "2a", 0.8761, 0, 0.5871], ["O", "2a", 0.0688, 0, 0.6703], ["O", "2a", 0.4951, 0, 0.9989], ["O", "2a", 0.6772, 0, 0.4716], ["O", "2a", 0.8869, 0, 0.1966], ["O", "4b", 0.1625, 0.2635, 0.2163], ["O", "4b", 0.217, 0.2687, 0.9659], ["O", "4b", 0.3473, 0.2685, 0.7018], ["O", "4b", 0.402, 0.2685, 0.4513]], "relaxed_in": "r²SCAN", "starting_structure": "a guess, made by putting other elements into another crystal's structure, and relaxing or resizing it with learned potentials"}, "values": {"band_gap_eV": 1.64, "gap_type": "direct", "least_direct_gap_eV": 1.64}, "ground_state": {"method": "r²SCAN", "program": "dft", "energy_above_hull_meV_per_atom": 5, "band_gap_eV": 0.46, "magnetic_order": "antiferromagnetic", "kind_of_order_is_decided_in_this_method": false}, "notes_on_the_results": {"notes": ["HSE06 can hold up moments and open a false gap in a compound of a 4d or 5d metal that is really a metal, as many ruthenates and molybdates are.", "The remaining notes are on the crystal's structure and ground state.", "The crystal's relaxation began in space group R-3m with 20 atoms in the primitive cell, and didn't keep that symmetry.", "The magnetic order is undecided, since the lowest states are too close to rank with confidence.", "The gap depends on the order: in r²SCAN and on the same k-points, another state, with a net moment of 1.0 μB per formula unit, has a gap that is 0.07 eV narrower.", "The ground state leaves out spin–orbit coupling, which is strong on Ru, and can change or remove the moments, and with them the order and any gap."]}, "run_times": {"this_property": ["HSE06 single point with band energies (40 atoms, 12 k-points, bands at 6 k-points, spin-polarised): 1.9 min on 32 vCPUs (Intel Xeon)."]}}